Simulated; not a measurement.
{"formula": "Ta2GeC", "space_group": "R3m", "property": "orbital make-up of the electronic states", "method": {"name": "r²SCAN, with Löwdin's projections of the states", "program": "our DFT code", "known_error": "In our tests on 61 crystals, our DFT code and VASP agreed within 0.05 eV on a centre and 1 point on a share nine times in ten, but another choice of orbitals often changes a share by 10 to 60% of itself, and typically moves a centre by 0.1 eV, or by 0.3 for an early metal's d and 0.7 for a metal's p."}, "notes": ["Our DFT code projects the states on free atoms' orbitals, made orthogonal by Löwdin's method, and our own script averages over energy, so counts and shares are approximate.", "A shell's centre is the mean energy of the middle 80% of its filled states, over all its element's atoms, and its marks are the means around their 10% and 90% points. Its count includes its share of the bonds, so a formally empty shell has one too.", "Energies are from the Fermi level, and states are counted down to −17 eV. A shell may have gaps between its marks, so its centre is a mean and needn't be a level. Weight in a distant band can pull a mark far out, and the centre too.", "Densities of states are of both spins, and are converged to about 5%, except beside narrow peaks and in dips. Those at the Fermi level are averaged over about 0.1 eV, so beside a steep edge they take in its tail.", "The rest of the states lies in shells that aren't named, such as most elements' outer s, or in no orbital, as between the atoms. Most metals' empty p shells aren't projected on, so their neighbours' counts and shares take in part of that weight.", "These states are calculated without spin–orbit coupling, which would split Ta 5d."], "caution": "The crystal's structure or ground state is in some doubt; see the notes after the results.", "structure": {"cell": {"a": 3.227, "c": 18.747}, "sites": [["Ta", "3a", 0, 0, 0], ["Ta", "3a", 0, 0, 0.2074], ["Ge", "3a", 0, 0, 0.4367], ["C", "3a", 0, 0, 0.6055]], "relaxed_in": "r²SCAN", "starting_structure": "a calculated one from the Alexandria database"}, "values": {"filled_shells": {"Ta 5d": {"electrons_per_atom": 4.0, "centre_eV": -3.9, "lower_mark_eV": null, "upper_mark_eV": -0.9}, "Ge 4s": {"electrons_per_atom": 1.3, "centre_eV": -9.46, "lower_mark_eV": -11.3, "upper_mark_eV": -5.5}, "Ge 4p": {"electrons_per_atom": 2.9, "centre_eV": -3.71, "lower_mark_eV": -7.6, "upper_mark_eV": -1.1}, "C 2p": {"electrons_per_atom": 3.3, "centre_eV": -5.4, "lower_mark_eV": -7.1, "upper_mark_eV": -3.5}}, "states_at_the_fermi_level_per_eV_per_atom": 0.23, "mean_states_per_eV_per_atom_in_ranges_from_the_fermi_level": {"−1.5 to 0 eV": 0.34, "−0.3 to 0 eV": 0.22, "0 to 0.3 eV": 0.35, "0 to 1.5 eV": 0.45}, "shares_at_the_fermi_level_percent": {"Ta 5d": 58, "Ge 4p": 24, "C 2p": 11, "Ge 4s": 2, "the rest": 4}, "states_at_the_fermi_level_per_eV_per_atom_of_its_element": {"Ta 5d": 0.27, "Ge 4s": 0.023, "Ge 4p": 0.23, "C 2p": 0.1}}, "ground_state": {"method": "r²SCAN", "program": "our DFT code", "energy_above_hull_meV_per_atom": 32, "magnetic_order": "none"}, "notes_on_the_results": {"notes": ["Part of Ta 5d lies far down, among the s bands, which pull its lower mark down to −9.2 eV, so that isn't given as a value.", "Within 1.5 eV of the Fermi level the density of states, per eV and atom and averaged over about 0.1 eV, is highest (0.55) at +0.85 eV. Within 1.5 eV of the Fermi level it is lowest (0.21) at −0.30 eV.", "The remaining notes are on the crystal's structure and ground state.", "Another structure of this formula, one built by analogy with a form of Nb₂GeC, in space group P6_3/mmc, lies 30 meV per atom below the crystal."]}, "run_times": {"this_property": ["Our DFT code, r²SCAN single point with density of states (4 atoms, 13×13×13 k-mesh, 24×24×24 k-mesh for the density of states): 12 s on 16 vCPUs (AMD EPYC)."]}}